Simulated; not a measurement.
{"material": "amorphous SiO₂/largely crystalline HfO₂ with an oxide layer of 75% Ta and 25% Y", "family": "dipole layers between amorphous silica and largely crystalline hafnia", "design": {"dopant": "Ta", "codopant": "Y", "share": 25}, "added_cations_1e14_per_cm2": {"Ta": 5.44, "Y": 1.81}, "method": "Learned potentials made this structure. NEP89 quenched the two films, and PET-MAD relaxed them, and then, with every mass set to 25 u, melted the middle of the stack at 5000 K, held it at 3200 K for 4.5 ps, cooled it to 1400 K in 9 ps and then to 100 K, and relaxed it. r²SCAN at 500 eV (PAW, Γ point, dipole correction) then relaxed it for up to 12 steps, towards 0.12 eV/Å. Atoms tagged 0 stayed where the potentials put them, and those tagged 2 moved as one body. The undoped stacks' and crystalline oxides' values were calculated beforehand in the DFT code, with the same PAW files. A threshold shift is the vacuum step of a blank, which is the same stack with a layer of HfO₂, less this stack's.", "check_against_measurements": "This method missed its check: for six elements, differences between mean shifts were 0.32 V off, where 0.25 was allowed and predicting no change gives 0.44. That supports a large change's direction, and not its size. The other quantities are unchecked. Measured with Y alone, in other stacks: −0.14 V for 0.1 nm of its oxide, and −0.22 V for 0.7 nm (Zheng et al., IEEE Transactions on Electron Devices, 2022).", "limits": "There is no silicon channel, gate metal or fixed charge, and the layer was put at the interface by hand. The potentials have no explicit long-range electrostatics. PET-MAD's energies favour large dipoles more than r²SCAN's do, so it probably exaggerates differences between layers. The slab's free faces can set its gap. The melt's height is fixed by an assumed volume for each oxide, which the added thickness mostly repeats.", "note": "This is one small glass. Its step scatters from glass to glass by 0.6 to 1.2 V, depending on the layer, so only the mean of many is a prediction. A state's shares are as the DFT code divides it among the atoms, and another division would give other shares.", "zero_of_the_shifts": "The blank only adds HfO₂ to HfO₂, which should shift nothing, yet its vacuum step lies 0.26 ± 0.05 V from that of the stack with no layer, for an unknown cause. So the zero of these shifts is unsure by about that much, and those from the blank were mostly more negative than the measured ones. This layer's mean shift is negative from the blank and positive from the stack with no layer, so the calculation doesn't show which way it moves a threshold.", "threshold_shift_of_all_cells_V": {"mean": -0.207, "standard_error": 0.069, "cells": 126, "mean_from_the_stack_with_no_layer": 0.056}, "r2SCAN": {"vacuum_step_hafnia_less_silica_eV": -0.599, "slab_gap_eV": 3.15, "highest_filled_state_shares": {"Si": 0.0, "O": 0.95, "Hf": 0.05, "Ta": 0.0, "Y": 0.0}, "lowest_empty_state_shares": {"Si": 0.01, "O": 0.38, "Hf": 0.17, "Ta": 0.44, "Y": 0.01}, "threshold_shift_V": -1.017, "largest_force_left_eV_per_angstrom": 0.115, "dopants": {"Ta": {"effective_coordination_number": 4.87, "oxygen_bond_angstrom": 1.927, "share_of_its_oxygens_on_Si": 0.19, "share_of_its_oxygens_on_Hf": 0.67}, "Y": {"effective_coordination_number": 5.86, "oxygen_bond_angstrom": 2.301, "share_of_its_oxygens_on_Si": 0.45, "share_of_its_oxygens_on_Hf": 0.55}}, "Si_O_Si_bridges": 43, "oxygens_on_one_Si": 10, "O_O_bonds": 0}, "structure_from_the_learned_potentials": {"cell_angstrom": [10.5, 10.5, 29.0], "elements": "Si O Si O O O O O O Si O O O O Si Si O Si O Si O O O O Si O Si Si O O Si O O Si Si Si O O O Si O Si O O O Si Si Si Si O O O O O O O O O O O Si Si O O Si O O Si O O O O Hf O O O O O O O O O O O Hf Hf Hf O Hf O O O O O Hf Hf O O Hf O Hf O O O Hf O O O O Hf Hf O O Hf O O O O Hf Hf O O Hf Hf O O Hf O O Hf O O O Hf Hf O O O Hf O Hf O Hf O Ta O O O O Ta Ta O O Y O O O O Ta Ta Y O Ta O O O O O O O", "tags": "11101010110010101110000110000110000010011010110111100110111000100001110011112122211211121222111221212222121122212221211121121112211112211221222211111111111111111111111111", "positions_angstrom": [[4.257, 2.385, 17.133], [10.252, 1.141, 10.125], [1.543, 8.567, 10.479], [9.895, 1.526, 5.947], [3.278, 3.557, 12.441], [2.95, 8.216, 5.225], [6.842, 8.759, 14.712], [3.954, 6.67, 8.65], [8.925, 2.766, 11.915], [9.663, 1.354, 11.652], [7.539, 0.433, 5.178], [5.524, 9.154, 5.15], [1.525, 7.242, 11.409], [8.316, 4.594, 7.59], [6.762, 9.023, 10.683], [4.426, 3.384, 8.473], [3.223, 1.122, 11.917], [7.214, 4.537, 8.77], [1.88, 2.532, 10.23], [0.412, 2.685, 6.49], [1.203, 8.597, 7.136], [1.874, 0.763, 8.114], [1.94, 2.366, 6.074], [7.284, 6.01, 9.448], [8.159, 6.318, 10.779], [10.326, 4.081, 5.925], [7.068, 9.426, 5.62], [8.041, 10.284, 8.22], [0.317, 2.795, 8.119], [5.499, 8.496, 9.826], [1.895, 0.398, 12.529], [9.375, 7.399, 7.17], [2.1, 6.208, 6.719], [9.219, 7.242, 5.553], [4.06, 9.236, 5.879], [2.875, 1.327, 6.924], [0.503, 1.343, 12.658], [3.12, 4.274, 8.144], [8.546, 5.795, 5.228], [7.546, 3.637, 11.636], [6.312, 9.725, 12.074], [1.636, 7.568, 5.946], [7.769, 7.837, 11.158], [5.764, 4.244, 8.119], [7.413, 3.486, 9.996], [3.231, 2.586, 11.129], [8.265, 1.59, 6.056], [4.206, 8.249, 8.896], [0.793, 5.923, 10.789], [4.408, 2.923, 10.061], [7.582, 10.078, 9.742], [0.289, 7.352, 5.02], [3.415, 0.221, 5.88], [9.73, 6.133, 10.489], [2.918, 8.821, 9.69], [9.588, 9.929, 7.884], [7.806, 5.234, 11.927], [6.324, 3.211, 12.562], [8.731, 0.2, 12.301], [7.849, 1.303, 7.634], [10.303, 8.498, 7.934], [2.657, 5.803, 8.194], [1.492, 5.752, 9.332], [7.112, 9.356, 7.252], [8.732, 4.411, 6.047], [4.313, 8.902, 7.431], [8.168, 8.371, 5.019], [0.956, 1.738, 9.153], [1.386, 9.773, 11.52], [0.264, 8.394, 9.49], [4.19, 2.051, 7.57], [7.878, 3.098, 5.554], [2.401, 6.248, 16.156], [5.373, 1.924, 18.268], [1.12, 6.015, 20.212], [5.979, 5.856, 15.333], [0.818, 4.336, 23.98], [6.155, 6.817, 17.577], [4.319, 4.336, 23.98], [0.818, 9.585, 23.981], [9.57, 1.927, 21.971], [4.451, 0.762, 20.398], [6.059, 4.661, 18.779], [7.819, 9.584, 23.98], [8.389, 9.869, 19.085], [0.401, 1.182, 15.014], [5.944, 2.839, 20.037], [4.32, 9.584, 23.98], [2.604, 4.555, 19.2], [6.07, 9.902, 22.161], [6.067, 1.929, 21.971], [9.57, 9.901, 22.16], [1.619, 4.729, 17.293], [9.703, 8.375, 19.372], [10.155, 4.586, 16.812], [2.568, 8.434, 23.551], [4.316, 7.144, 23.918], [1.443, 8.011, 16.075], [9.57, 3.185, 23.553], [1.23, 3.266, 19.873], [4.32, 5.769, 22.45], [7.821, 4.335, 23.981], [7.822, 7.143, 23.921], [4.32, 1.895, 23.928], [9.679, 6.357, 19.599], [2.569, 4.654, 22.162], [4.451, 8.499, 19.739], [7.78, 0.674, 20.402], [9.57, 4.649, 22.158], [6.07, 3.184, 23.554], [9.57, 8.434, 23.552], [7.856, 3.27, 20.245], [0.819, 7.143, 23.925], [4.321, 0.522, 22.455], [2.563, 7.18, 21.967], [3.966, 3.38, 20.168], [0.82, 1.894, 23.927], [7.057, 0.261, 17.642], [5.207, 10.199, 18.76], [2.739, 7.578, 19.852], [2.571, 1.932, 21.973], [2.041, 0.018, 14.082], [9.697, 2.569, 19.965], [2.569, 3.186, 23.555], [0.795, 0.814, 20.322], [3.05, 6.486, 18.125], [2.592, 1.571, 19.759], [6.07, 4.652, 22.163], [6.07, 7.178, 21.969], [5.968, 6.881, 19.691], [6.802, 8.749, 19.332], [2.931, 2.773, 17.99], [9.961, 2.63, 16.156], [7.82, 0.519, 22.453], [0.819, 5.771, 22.451], [9.184, 9.566, 17.157], [7.792, 6.173, 20.281], [7.819, 1.893, 23.923], [0.821, 0.522, 22.454], [0.698, 5.389, 14.983], [7.822, 5.769, 22.451], [9.572, 7.177, 21.969], [6.069, 8.434, 23.551], [2.57, 9.906, 22.164], [6.51, 4.827, 16.918], [3.908, 7.639, 15.377], [1.612, 8.81, 18.779], [9.297, 1.415, 18.354], [0.961, 4.82, 11.971], [5.697, 7.706, 15.87], [8.286, 1.374, 16.734], [0.945, 0.039, 16.496], [3.306, 0.216, 18.221], [3.059, 9.888, 16.132], [9.711, 4.414, 18.776], [5.088, 9.194, 16.953], [8.276, 5.244, 16.548], [4.856, 3.748, 16.373], [7.309, 10.297, 13.621], [1.755, 4.41, 13.689], [4.891, 2.941, 14.11], [3.233, 5.13, 14.558], [0.26, 8.611, 17.49], [10.245, 6.717, 17.601], [7.273, 2.891, 16.58], [4.003, 1.463, 15.824], [4.156, 5.985, 20.325], [8.829, 0.602, 14.95], [6.201, 1.058, 14.198], [1.568, 2.785, 14.512]]}, "structure_after_r2SCAN": {"cell_angstrom": [10.5, 10.5, 29.0], "elements": "Si O Si O O O O O O Si O O O O Si Si O Si O Si O O O O Si O Si Si O O Si O O Si Si Si O O O Si O Si O O O Si Si Si Si O O O O O O O O O O O Si Si O O Si O O Si O O O O Hf O O O O O O O O O O O Hf Hf Hf O Hf O O O O O Hf Hf O O Hf O Hf O O O Hf O O O O Hf Hf O O Hf O O O O Hf Hf O O Hf Hf O O Hf O O Hf O O O Hf Hf O O O Hf O Hf O Hf O Ta O O O O Ta Ta O O Y O O O O Ta Ta Y O Ta O O O O O O O", "tags": "11101010110010101110000110000110000010011010110111100110111000100001110011112122211211121222111221212222121122212221211121121112211112211221222211111111111111111111111111", "positions_angstrom": [[4.472, 2.483, 16.891], [10.333, 1.129, 10.08], [1.532, 8.544, 10.468], [9.895, 1.526, 5.947], [3.404, 3.545, 12.297], [2.95, 8.216, 5.225], [7.179, 8.806, 14.528], [3.954, 6.67, 8.65], [9.048, 2.783, 11.867], [9.788, 1.377, 11.598], [7.539, 0.433, 5.178], [5.524, 9.154, 5.15], [1.517, 7.207, 11.378], [8.316, 4.594, 7.59], [6.751, 9.051, 10.69], [4.426, 3.384, 8.473], [3.316, 1.06, 11.735], [7.215, 4.543, 8.758], [1.958, 2.562, 10.153], [0.412, 2.685, 6.49], [1.203, 8.597, 7.136], [1.874, 0.763, 8.114], [1.94, 2.366, 6.074], [7.251, 6.009, 9.45], [8.133, 6.326, 10.776], [10.326, 4.081, 5.925], [7.068, 9.426, 5.62], [8.041, 10.284, 8.22], [0.317, 2.795, 8.119], [5.475, 8.524, 9.844], [2.005, 0.39, 12.426], [9.375, 7.399, 7.17], [2.1, 6.208, 6.719], [9.219, 7.242, 5.553], [4.06, 9.236, 5.879], [2.875, 1.327, 6.924], [0.653, 1.399, 12.569], [3.12, 4.274, 8.144], [8.546, 5.795, 5.228], [7.653, 3.611, 11.564], [6.354, 9.843, 12.043], [1.636, 7.568, 5.946], [7.713, 7.83, 11.177], [5.764, 4.244, 8.119], [7.526, 3.474, 9.932], [3.315, 2.546, 11.035], [8.265, 1.59, 6.056], [4.202, 8.251, 8.898], [0.764, 5.914, 10.726], [4.515, 2.882, 10.015], [7.588, 10.065, 9.729], [0.289, 7.352, 5.02], [3.415, 0.221, 5.88], [9.703, 6.163, 10.46], [2.896, 8.807, 9.667], [9.588, 9.929, 7.884], [7.839, 5.206, 11.904], [6.418, 3.106, 12.408], [8.882, 0.174, 12.147], [7.849, 1.303, 7.634], [10.303, 8.498, 7.934], [2.657, 5.803, 8.194], [1.447, 5.781, 9.262], [7.112, 9.356, 7.252], [8.732, 4.411, 6.047], [4.313, 8.902, 7.431], [8.168, 8.371, 5.019], [1.0, 1.756, 9.128], [1.39, 9.743, 11.512], [0.247, 8.393, 9.489], [4.19, 2.051, 7.57], [7.878, 3.098, 5.554], [2.658, 6.4, 15.852], [5.644, 2.074, 17.973], [1.408, 6.205, 19.878], [6.131, 5.977, 15.058], [1.097, 4.518, 23.649], [6.445, 6.962, 17.279], [4.598, 4.519, 23.649], [1.098, 9.768, 23.65], [9.85, 2.109, 21.64], [4.735, 0.933, 20.092], [6.317, 4.822, 18.477], [8.098, 9.766, 23.649], [8.687, 10.034, 18.794], [0.641, 1.316, 14.878], [6.229, 3.007, 19.726], [4.6, 9.767, 23.649], [2.877, 4.726, 18.896], [6.349, 10.084, 21.83], [6.347, 2.111, 21.64], [9.85, 10.084, 21.829], [1.856, 4.917, 17.015], [10.055, 8.572, 19.079], [10.381, 4.773, 16.532], [2.848, 8.617, 23.22], [4.595, 7.327, 23.587], [1.634, 8.113, 15.743], [9.849, 3.367, 23.222], [1.503, 3.454, 19.599], [4.599, 5.952, 22.119], [8.101, 4.518, 23.65], [8.101, 7.325, 23.59], [4.6, 2.077, 23.596], [9.96, 6.541, 19.299], [2.848, 4.836, 21.831], [4.747, 8.658, 19.442], [7.947, 0.823, 20.066], [9.849, 4.831, 21.827], [6.349, 3.367, 23.223], [9.849, 8.616, 23.22], [8.142, 3.438, 19.941], [1.099, 7.325, 23.593], [4.6, 0.705, 22.124], [2.843, 7.363, 21.636], [4.244, 3.537, 19.842], [1.099, 2.076, 23.595], [7.31, 0.402, 17.361], [5.519, 10.353, 18.501], [3.034, 7.741, 19.519], [2.85, 2.114, 21.641], [2.229, 0.074, 13.966], [9.984, 2.767, 19.642], [2.849, 3.369, 23.224], [1.051, 0.984, 19.984], [3.37, 6.649, 17.779], [2.862, 1.74, 19.462], [6.35, 4.834, 21.831], [6.35, 7.36, 21.638], [6.256, 7.04, 19.38], [7.124, 8.875, 19.013], [3.145, 2.927, 17.707], [10.168, 2.795, 15.914], [8.1, 0.702, 22.122], [1.098, 5.954, 22.12], [9.41, 9.678, 16.864], [8.076, 6.346, 19.96], [8.099, 2.075, 23.592], [1.1, 0.704, 22.123], [0.89, 5.512, 14.723], [8.101, 5.951, 22.12], [9.852, 7.36, 21.638], [6.349, 8.617, 23.219], [2.85, 10.088, 21.832], [6.732, 4.964, 16.603], [4.132, 7.812, 15.1], [1.972, 8.948, 18.359], [9.501, 1.58, 18.065], [0.998, 4.747, 11.812], [5.924, 7.837, 15.623], [8.478, 1.558, 16.446], [1.177, 0.165, 16.344], [3.618, 0.414, 17.946], [3.289, 9.962, 15.961], [9.975, 4.59, 18.496], [5.349, 9.332, 16.701], [8.497, 5.368, 16.203], [5.051, 3.855, 16.123], [7.501, 10.388, 13.51], [1.927, 4.472, 13.495], [5.007, 2.997, 13.977], [3.429, 5.261, 14.254], [0.503, 8.753, 17.183], [10.429, 6.863, 17.3], [7.463, 3.06, 16.252], [4.191, 1.559, 15.585], [4.418, 6.15, 19.992], [9.09, 0.742, 14.723], [6.453, 1.143, 14.204], [1.844, 2.879, 14.394]]}, "run_times": ["melt and quench of 2 cells with the learned potential PET-MAD, 64 runs (170 atoms): 2,291 to 6,774 s each on 4 vCPUs (AMD EPYC, Intel Xeon).", "r²SCAN relaxation, 128 runs (170 atoms): 118 to 1,296 s each on 16 vCPUs (AMD EPYC, Intel Xeon).", "HSE06 single point, 4 runs (170 atoms): 442 to 1,157 s each on 16 vCPUs (AMD EPYC)."]}